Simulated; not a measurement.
{"formula": "Ca2GeS3", "space_group": "Immm", "property": "Seebeck coefficient against doping and temperature", "of": {"carriers": "electrons"}, "method": {"name": "Boltzmann equation at a constant relaxation time, on r²SCAN's bands with spin–orbit coupling", "program": "The DFT code and BoltzTraP2 26.3.1", "known_error": "In our only tests with gaps over 1 eV in r²SCAN, on three oxides and TiCoSb, whose gaps reach 2.2 eV, it fell short of all 14 measured coefficients, typically by a third."}, "notes": ["BoltzTraP2 interpolated the bands from 600 k-points that symmetry leaves distinct, and misses further points near the edges by about 1 meV.", "Each mass is that of one parabolic band with as many electrons and the same conductivity or Seebeck coefficient.", "While one sign of carrier conducts, the coefficient depends on how the relaxation time changes with energy, and not on its length. The second set of values has scattering in proportion to the density of states, which in doped crystals missed measurements by more, nearly always falling short, and sometimes had the wrong sign.", "The highest power factor is sought among the dopings of 10¹⁷ to 10²¹ per cm³ that give the coefficient the carriers' own sign, and leave the Fermi level within 0.5 eV of the gap.", "Doping only moves the Fermi level in the static crystal's bands, which is crude at 10²¹ per cm³. Phonon drag and polarons are left out, and whether the crystal can be so doped or so heated isn't calculated.", "The remaining notes are on the crystal's structure and ground state.", "The gap in r²SCAN is typically 20 to 30% too narrow, by our tests."], "caution": "Some of these results are doubtful; see the notes after them.", "values": {"net_doping_per_cm3": [1e+18, 1e+19, 1e+20, 1e+21], "seebeck_coefficient_microvolt_per_K": {"300 K": [-518, -322, -137, -42], "600 K": [-600, -402, -209, -70], "900 K": [-650, -452, -258, -91]}, "seebeck_coefficient_with_scattering_by_density_of_states_microvolt_per_K": {"300 K": [-470, -277, -116, -24], "600 K": [-560, -362, -173, -57], "900 K": [-609, -411, -218, -81]}, "seebeck_coefficient_by_axis_microvolt_per_K": {"a": {"300 K": [-500, -304, -121, 10], "600 K": [-567, -369, -174, 0], "900 K": [-602, -404, -207, -35]}, "b": {"300 K": [-520, -323, -138, -43], "600 K": [-601, -403, -211, -71], "900 K": [-652, -454, -259, -91]}, "c": {"300 K": [-425, -228, -47, -54], "600 K": [-535, -340, -176, -80], "900 K": [-641, -446, -271, -144]}}, "conductivity_over_relaxation_time_1e18_per_ohm_m_s": {"300 K": [0.14, 1.3, 13, 110], "600 K": [0.13, 1.3, 12, 110], "900 K": [0.12, 1.2, 12, 100]}, "conductivity_over_relaxation_time_by_axis_1e18_per_ohm_m_s": {"a": {"300 K": [0.017, 0.17, 1.5, 5.1], "600 K": [0.013, 0.13, 1.2, 4.7], "900 K": [0.011, 0.1, 0.97, 4.3]}, "b": {"300 K": [0.39, 3.8, 38, 320], "600 K": [0.37, 3.7, 36, 310], "900 K": [0.35, 3.5, 34, 310]}, "c": {"300 K": [0.0031, 0.028, 0.13, 1.4], "600 K": [0.0015, 0.014, 0.11, 1.1], "900 K": [0.0011, 0.011, 0.1, 1.1]}}, "undoped_seebeck_coefficient_microvolt_per_K": {"900 K": -406}, "undoped_seebeck_coefficient_with_scattering_by_density_of_states_microvolt_per_K": {"900 K": -771}, "undoped_seebeck_coefficient_by_axis_microvolt_per_K": {"a": {"900 K": -346}, "b": {"900 K": -416}, "c": {"900 K": 550}}, "undoped_conductivity_over_relaxation_time_1e18_per_ohm_m_s": {"900 K": 0.00064}, "undoped_conductivity_over_relaxation_time_by_axis_1e18_per_ohm_m_s": {"a": {"900 K": 5.7e-05}, "b": {"900 K": 0.0018}, "c": {"900 K": 1.5e-05}}, "undoped_carriers_of_each_sign_per_cm3": {"900 K": 3700000000000000.0}, "fermi_level_above_the_conduction_band_bottom_eV": {"300 K": [-0.09, -0.03, 0.05, 0.29], "600 K": [-0.24, -0.11, 0.02, 0.28], "900 K": [-0.4, -0.22, -0.03, 0.27]}, "conductivity_mass_in_electron_masses": {"300 K": [0.21, 0.21, 0.21, 0.26], "600 K": [0.22, 0.22, 0.23, 0.26], "900 K": [0.23, 0.23, 0.24, 0.27]}, "seebeck_mass_in_electron_masses": {"300 K": [1.2, 1.2, 1.2, 1.4], "600 K": [1.1, 1.1, 1.1, 1.2], "900 K": [1.1, 1.1, 1.1, 1.1]}, "highest_power_factor_over_relaxation_time_1e10_W_per_m_K2_s": {"300 K": 25, "600 K": 60, "900 K": 100}, "doping_at_that_power_factor_per_cm3": {"300 K": 8e+19, "600 K": 3e+20, "900 K": 4e+20}, "seebeck_coefficient_at_that_power_factor_microvolt_per_K": {"300 K": -155, "600 K": -141, "900 K": -146}, "gap_of_these_bands_eV": 1.77}, "structure": {"cell": {"a": 3.977, "b": 5.61, "c": 11.949}, "sites": [["Ca", "4i", 0, 0, 0.3341], ["Ge", "2a", 0, 0, 0], ["S", "2d", 0.5, 0, 0.5], ["S", "4j", 0.5, 0, 0.1624]], "relaxed_in": "r²SCAN", "starting_structure": "a calculated one from the Alexandria database"}, "ground_state": {"method": "r²SCAN", "program": "dft", "energy_above_hull_meV_per_atom": 107, "magnetic_order": "none"}, "notes_on_the_results": {"notes": ["The bands have a gap of 1.77 eV, against a gap of 1.77 eV without spin–orbit coupling.", "Within 0.3 eV of their bottom, the conduction bands have minima at the zone-boundary point k = (0.5, 0.5, 0) (2 valleys) and at the zone-boundary point k = (0, 0.5, 0.5) (2 valleys, 0.22 eV higher). Here k is in the reciprocal axes of the conventional cell. Valleys with a barrier of under 15 meV between them count as one.", "The undoped values hang on the gap, and the coefficient above all on the assumption that electrons and holes have the same relaxation time. At 900 K they hold only for a perfect crystal, since a real one's defects can outnumber so few carriers. At 900 K the coefficient can be tens of μV/K off, since the sums count no state over 18 kT from the Fermi level. At 300 and 600 K the gap is too wide for the sums to give them.", "The values without an axis are for grains of all orientations side by side. It can conduct under 5% as well along a and along c as it does at best, so the coefficient there is of little use."]}, "run_times": {"this_property": ["r²SCAN+SOC single point with band energies, 4 runs (6 atoms, 64 k-points): from 19 s (bands at 102 k-points) to 32 s (bands at 204 k-points) on 16 vCPUs (Intel Xeon), summing to 1.7 min.", "BoltzTraP2, band interpolation and Boltzmann transport (6 atoms, 5 bands, 600 irreducible k-points): 24 s on 4 vCPUs (AMD EPYC).", "BoltzTraP2, band interpolation and search for valleys (6 atoms, 5 bands, 600 irreducible k-points): 22 s on 4 vCPUs (AMD EPYC).", "Together these used 31 vCPU-minutes."]}}